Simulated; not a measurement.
{"formula": "CoGe4", "space_group": "I4/mmm", "property": "relaxed structure and formation energy", "method": {"name": "r²SCAN", "program": "dft", "known_error": "On alloys and other crystals with few anions or none in our tests, it missed measured formation enthalpies by 0.05 eV per atom and volumes by 1.5% on average. Its competing phases and elements may have used one too. Put on one zero, their energies agreed within 0.13 meV per atom in nine of ten, but about one magnetic run in fifty ended in another state."}, "notes": ["A learned potential took the relaxation's first steps, and DFT finished it. No distortion of lower symmetry was looked for, except any that an order of spins or orbitals brings, so the crystal may be unstable against one.", "The hull is built from a list of measured and predicted phases of these elements, in the same method. Most of those were relaxed by a learned potential and then loosely by DFT, which in a few left the potential's cell as it was.", "In our tests the cohesive energies of 22 transition metals missed by 0.4 eV per atom on average, and a compound carries its elements' errors in proportion.", "The states at the Fermi level are averaged over about 0.1 eV.", "The formation energy is relative to ferromagnetic fcc Co (lower in r²SCAN than its usual form) and diamond Ge.", "r²SCAN puts the magnetic metals Cr, Fe and Co too low in energy beside many of their compounds, so one that has been made can seem unstable, most of all where that element is among its competing phases. In our tests, the formation energies of CoSb, Co₂P, Zr₂Co, HfCo₂, FeGe, FeSi and Cr₃Si lay about 0.1 to 0.2 eV per atom above measured ones, but those of Pt's alloys with Cr or Fe (CrPt₃, FePt, FePt₃ and Fe₃Pt) lay about as far below."], "caution": "Some of these results are doubtful; see the notes after them.", "values": {"formation_energy_eV_per_atom": 0.105, "energy_above_hull_meV_per_atom": 147, "cohesive_energy_eV_per_atom": 3.94, "band_gap_eV": 0.0, "states_at_fermi_level_per_eV_per_atom": 0.36, "unenhanced_sommerfeld_coefficient_mJ_per_K2_per_mol_of_atoms": 0.84, "density_g_per_cm3": 7.02, "volume_Å3_per_atom": 16.54, "magnetic_order": "none", "list_of_orders": [{"order": "parallel spins (0.2 μB on Co)", "energy_meV_per_magnetic_atom": -3.6}, {"order": "no moments", "energy_meV_per_magnetic_atom": 0}], "dimensions_of_bonding": 3, "is_polar": false, "nearest_neighbours_Å": {"Co–Ge": 2.42}, "neighbours": {"Co": "8 Ge at 2.42 Å [cube]", "Ge": "2 Co at 2.42 Å and 6 Ge (1 at 2.53, 4 at 2.78 and 1 at 2.82 Å)"}, "shortest_distances_of_other_pairs_Å": {"Co–Co": 3.93}, "lowest_mixture_of_other_formulas": [{"formula": "Ge", "share_of_atoms": 0.6}, {"formula": "CoGe", "space_group": "Pnma", "share_of_atoms": 0.4, "formation_energy_eV_per_atom": -0.104, "structure_is_by_analogy": true}], "energy_above_that_mixture_meV_per_atom": 147}, "structure": {"cell": {"a": 3.931, "c": 10.703}, "sites": [["Co", "2a", 0, 0, 0], ["Ge", "8g", 0, 0.5, 0.1319]], "relaxed_in": "r²SCAN", "before_relaxation": {"source": "a guess, made by putting other elements into a structure that a learned potential had relaxed, and scaling its cell", "space_group": "Ccce", "origin_choice": 2, "cell": {"a": 5.668, "b": 10.674, "c": 5.665}, "sites": [["Co", "4a", 0, 0.25, 0.25], ["Ge", "16i", 0.1893, 0.1255, 0.5607]]}}, "notes_on_the_results": {"notes": ["The crystal's relaxation moved far from the starting structure.", "The crystal's relaxation began in space group Ccce with 10 atoms in the primitive cell, and ended within 0.03 Å of the higher symmetry of space group I4/mmm.", "Another structure of this formula, one built by analogy in space group P3_121, lies 6 meV per atom below the crystal. That structure has a formation energy of 0.099 eV per atom and 16.1 Å³ per atom, and is listed with 15 atoms in its primitive cell. On its own mesh of k-points, that structure's gap is zero in r²SCAN.", "This is the lowest state found from eight collinear starts. The list's distances and energies, per Co, are from rougher runs with fewer k-points, on the structure relaxed from parallel spins. With the two compared states relaxed and with the full k-points, the lowest of them loses its moments."]}, "run_times": {"relaxation_and_ground_state": ["The learned potential PET-OMat, first guess at the structure, which DFT may not use (10 atoms): 12 s on 4 vCPUs (Intel Xeon).", "r²SCAN single point, 11 runs: from 12 s (10 atoms, 300 k-points, light settings) to 30 s (10 atoms, 640 k-points) on 4 vCPUs (AMD EPYC), summing to 3.4 min.", "r²SCAN single point, 3 runs (20 atoms, spin-polarised, light settings): from 12 s (120 k-points) to 25 s (150 k-points) on 16 vCPUs (AMD EPYC), summing to 53 s.", "r²SCAN relaxation, 5 runs (10 atoms): from 12 s (300 k-points, 7 steps) to 35 s (300 k-points, spin-polarised, 7 steps) on 16 vCPUs (AMD EPYC), summing to 1.7 min.", "r²SCAN single point with band energies (5 atoms, 512 k-points, bands at 395 k-points): 23 s on 4 vCPUs (AMD EPYC).", "Together these used 57 vCPU-minutes."]}}